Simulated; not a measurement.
{"formula": "Sr3Ga4Sn2", "space_group": "C2/m", "property": "plasma frequency and Fermi velocity", "method": {"name": "r²SCAN", "program": "The DFT code and BoltzTraP2 26.3.1", "known_error": "In our tests on 28 metals, its plasma frequencies missed the measured ones by 13% in the median and were mostly too high, most of all in the magnets Fe and FeSn, at 1.7 and 2.6 times the measured."}, "notes": ["BoltzTraP2 interpolated the bands from 644 irreducible k-points. The sums over the Fermi surface are at 300 K, without spin–orbit coupling. The plasma frequency is Drude's, unscreened. All electrons are taken to have one mean free path λ, which isn't calculated. Correlations that make electrons heavier are left out."], "structure": {"cell": {"a": 12.466, "b": 4.453, "c": 9.048, "beta": 96.97}, "sites": [["Sr", "2a", 0, 0, 0], ["Sr", "4i", 0.3328, 0, 0.3304], ["Ga", "4i", 0.0327, 0, 0.3772], ["Ga", "4i", 0.2607, 0, 0.9432], ["Sn", "4i", 0.382, 0, 0.7178]], "relaxed_in": "r²SCAN", "starting_structure": "a calculated one from the Alexandria database"}, "values": {"plasma_frequency_eV": 2.78, "rms_fermi_velocity_1e5_m_per_s": 5.6, "resistivity_times_mean_free_path_1e-16_ohm_m2": 37.3, "lowest_plasma_frequency_eV": 2.4, "highest_plasma_frequency_eV": 3.04, "resistivity_times_mean_free_path_along_best_axis_1e-16_ohm_m2": 30.0, "resistivity_times_mean_free_path_along_worst_axis_1e-16_ohm_m2": 51.3}, "ground_state": {"method": "r²SCAN", "program": "dft", "energy_above_hull_meV_per_atom": 8, "magnetic_order": "none"}, "notes_on_the_results": {"notes": ["The plasma frequency is 3.04 eV along b, 2.86 at 24° from [101] and 2.40 at 5° from [10−1], with a root mean square of 2.78. On their own k-mesh, these sums have 0.26 states per eV and atom at the Fermi level.", "The resistivity times λ is 30.0 × 10⁻¹⁶ Ω m² along b, 36.3 at 18° from [101] and 51.3 along [10−1], with a harmonic mean of 37.3."]}, "run_times": {"this_property": ["r²SCAN single point with band energies, 5 runs (9 atoms, 200 k-points): from 18 s (bands at 104 k-points) to 26 s (bands at 644 k-points) on 16 vCPUs (AMD EPYC), summing to 1.7 min.", "BoltzTraP2, band interpolation and Boltzmann transport, 3 runs (9 atoms, 5 bands): from 3 s (104 irreducible k-points) to 7 s (644 irreducible k-points) on 4 vCPUs, summing to 13 s.", "Together these used 28 vCPU-minutes."]}}